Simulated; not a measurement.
{"formula": "FeAm3O6", "space_group": "Cmc2_1", "property": "effective masses", "method": {"name": "r²SCAN+U without spin–orbit coupling or phonons, as the bare bands' conductivity masses, averaged over each edge's carriers at 300 K", "program": "The DFT code and BoltzTraP2 26.3.1", "known_error": "We have no test on magnets or on bands as narrow as its electrons', whose masses depend strongly on the functional and the U, and whose real carriers often hop as small polarons."}, "notes": ["A carrier's mass is the harmonic mean over directions.", "The distance to the next band is the least at one k-point, among the states within 0.1 eV of the edge.", "A density-of-states mass is that of one band with both spins which would hold as many carriers.", "The moments are held in their order, which a real crystal may have lost at 300 K. Another order, even of nearly the same energy, can halve or double a heavy mass.", "Values are capped at 50 mₑ. A heavier mass is only rough, and the interpolation's noise can make it far too light.", "These masses can depend strongly on the U, and with the same U two codes differed by a quarter in one of our tests. Real carriers in such a crystal may hop as small polarons, which are left out.", "In reality an actinide's 5f bands are much changed by spin–orbit coupling and by correlation, which are left out, so the figures for any edge that is made of them are only a rough guide.", "Coordinates of k are in the reciprocal axes of the conventional cell.", "The remaining notes are on the crystal's structure and ground state.", "Nearly all the compounds of Am from which the hull is built are copies of like elements' compounds, so a missing competing phase is likelier than usual.", "A partly filled 5f shell has several states in r²SCAN, and a calculation can end in one that is up to 0.1 eV per atom above the lowest, with another gap and another ranking of the magnetic orders. In our tests against measurement, r²SCAN bound trivalent americium too weakly, by about 0.8 eV for each Am atom, and tetravalent by 0.4. So it can make americium divalent where it really isn't.", "The ground state's moments on americium are the spins alone, without the orbital moments that spin–orbit coupling brings. In trivalent americium, the usual kind, the orbital moment cancels the spin, so americium may really have no moment.", "r²SCAN puts the filled 5f levels of americium too high and the empty ones too low, so the real gap may be much wider than r²SCAN's, as it was by 1.5 to 2 eV in our tests of three dioxides.", "With spin–orbit coupling a gap in r²SCAN+U is usually too narrow, so it needn't be nearer the real one than the gap without.", "r²SCAN+U can choose the wrong magnetic order, or give one to a crystal that really has none."], "caution": "Some of these results are doubtful; see the notes after them.", "values": {"electron_mass_mₑ": 11, "electron_masses_by_direction_mₑ": {"along c": 5.0, "along a": 17, "along b": "over 50"}, "electron_density_of_states_mass_mₑ": 13, "effective_density_of_conduction_states_at_300_K_per_cm3": 1.2e+21, "conduction_bottom_at": "near k = (0.64, 0, 0.43)", "distance_to_the_next_conduction_band_of_its_spin_eV": 0.0, "distance_to_the_conduction_bottom_of_the_other_spin_eV": 1.69, "hole_mass_mₑ": 2.7, "hole_masses_by_direction_mₑ": {"along a": 1.6, "along b": 3.8, "along c": 4.3}, "hole_density_of_states_mass_mₑ": 1.6, "effective_density_of_valence_states_at_300_K_per_cm3": 5.3e+19, "valence_top_at": "zone-boundary point k = (0, 1, 0)", "distance_to_the_next_valence_band_of_its_spin_eV": 0.14, "distance_to_the_valence_top_of_the_other_spin_eV": 2.3}, "structure": {"cell": {"a": 9.094, "b": 11.468, "c": 5.546}, "sites": [["Fe", "4a", 0, 0.1908, 0], ["Am", "4a", 0, 0.3927, 0.4244], ["Am", "8b", 0.192, 0.1064, 0.4621], ["O", "4a", 0, 0.0403, 0.1435], ["O", "4a", 0, 0.2148, 0.6627], ["O", "8b", 0.1542, 0.264, 0.1798], ["O", "8b", 0.1597, 0.4841, 0.6938]], "relaxed_in": "r²SCAN+U (U = 2.5 eV on Fe)", "starting_structure": "a guess, made by putting other elements into another crystal's structure, with its cell estimated from like compounds, by learned potentials and a fit to DFT's volumes"}, "ground_state": {"method": "r²SCAN+U", "program": "dft", "energy_above_hull_meV_per_atom": 7, "magnetic_order": "ferrimagnetic"}, "notes_on_the_results": {"notes": ["Spin–orbit coupling, which is left out, takes much of r²SCAN+U's gap, so the real masses may be far from these, and even several times lighter.", "Electrons, whose edge lies at a point near k = (0.64, 0, 0.43): 4.97 mₑ along c, 17.2 along a and 63 along b, with a harmonic mean of 10.9. Their density-of-states mass, that of one band with both spins which would hold as many carriers as all their valleys do, is 13.3 mₑ. At the edge's own wavevector, the next band of its spin lies 0.03 eV higher. Among the states within 0.1 eV of the edge, that vertical distance falls to zero. The other spin's edge lies about 1.69 eV higher.", "HSE06 puts the conduction bottom at zone-boundary point k = (0, 1, 0), so the electrons' masses may differ from these.", "The gap of these bands, 0.19 eV, is well under HSE06's, 2.16, so their edges may be other states than the real ones, or have other shapes.", "The real crystal may be a metal, without these band edges.", "The remaining notes are on the crystal's structure and ground state.", "The lowest calculated mixture of competing phases rests on the fitted energy of Fe, with which that metal's compounds are usually off by 0.1 eV for each of its atoms, and seldom by over 0.3. Alloys and other metal-rich compounds of Fe are left out in r²SCAN+U, and one of them might lower the mixture."]}, "run_times": {"this_property": ["r²SCAN+U single point with band energies, 6 runs (20 atoms, 128 k-points, spin-polarised): from 2.6 min (bands at 1 k-point) to 8.8 min (bands at 320 k-points) on 16 vCPUs (Intel Xeon), summing to 36 min.", "BoltzTraP2, band interpolation and Boltzmann transport (20 atoms, 12 bands, 427 irreducible k-points): 9 s on 4 vCPUs (AMD EPYC).", "Together these used 9.6 vCPU-hours."]}}